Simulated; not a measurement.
{"formula": "In3AsS3", "space_group": "Cm", "property": "infrared spectrum", "method": {"name": "r²SCAN+rVV10, from the harmonic vibrations at Γ and the Born charges, with the response to a field in r²SCAN", "program": "dft", "known_error": "In our tests of r²SCAN on 200 measured infrared and Raman lines of 41 crystals, half of the frequencies were within 1.6% and nine in ten within 7%, soft ones worst, but no intensity was compared with a measurement."}, "notes": ["By symmetry, the optical modes are 12A′ + 6A″, seen in both Raman and infrared spectra.", "Only a few kinds of bond are examined in naming a mode's motion, so it may also stretch others.", "The lines are at their harmonic, transverse frequencies. Stability away from Γ wasn't calculated. Intensities are areas, averaged over directions and for a mole of the formula as it's written. A relative one has the largest as 100. Brackets give the direction of the field that is absorbed. Only the main shares of the kinetic energy are given."], "caution": "Some of these results are doubtful; see the notes after them.", "values": {"infrared_active_lines": 18, "strongest_line_cm-1": 287, "its_intensity_km_per_mol": 350, "total_intensity_km_per_mol": 2099, "highest_polar_longitudinal_frequency_cm-1": 367, "lines": [{"frequency_cm-1": 30, "symmetry": "A″ (∥ b)", "relative_intensity": 7, "raman_active": true, "kinetic_energy": "In 44%, S 43%"}, {"frequency_cm-1": 52, "symmetry": "A′ (⊥ b)", "relative_intensity": 2, "raman_active": true, "kinetic_energy": "In 69%, S 25%"}, {"frequency_cm-1": 56, "symmetry": "A″ (∥ b)", "relative_intensity": 10, "raman_active": true, "kinetic_energy": "S 58%, In 38%"}, {"frequency_cm-1": 62, "symmetry": "A″ (∥ b)", "relative_intensity": 0, "raman_active": true, "kinetic_energy": "In 84%"}, {"frequency_cm-1": 74, "symmetry": "A′ (⊥ b)", "relative_intensity": 0, "raman_active": true, "kinetic_energy": "In 79%, S 17%"}, {"frequency_cm-1": 104, "symmetry": "A′ (⊥ b)", "relative_intensity": 11, "raman_active": true, "kinetic_energy": "In 66%, S 25%"}, {"frequency_cm-1": 147, "symmetry": "A′ (⊥ b)", "relative_intensity": 7, "raman_active": true, "kinetic_energy": "In 85%"}, {"frequency_cm-1": 209, "symmetry": "A′ (⊥ b)", "relative_intensity": 11, "raman_active": true, "kinetic_energy": "As 43%, S 36%, In 20%"}, {"frequency_cm-1": 216, "symmetry": "A″ (∥ b)", "relative_intensity": 57, "raman_active": true, "kinetic_energy": "As 64%, In 35%"}, {"frequency_cm-1": 229, "symmetry": "A′ (⊥ b)", "relative_intensity": 30, "raman_active": true, "kinetic_energy": "S 39%, As 37%, In 25%"}, {"frequency_cm-1": 232, "symmetry": "A′ (⊥ b)", "relative_intensity": 52, "raman_active": true, "kinetic_energy": "As 36%, S 32%, In 31%"}, {"frequency_cm-1": 242, "symmetry": "A″ (∥ b)", "relative_intensity": 83, "raman_active": true, "kinetic_energy": "S 83%, In 16%", "motion": "stretches In–S"}, {"frequency_cm-1": 243, "symmetry": "A′ (⊥ b)", "relative_intensity": 7, "raman_active": true, "kinetic_energy": "S 43%, As 30%, In 28%"}, {"frequency_cm-1": 281, "symmetry": "A″ (∥ b)", "relative_intensity": 58, "raman_active": true, "kinetic_energy": "S 83%, In 16%", "motion": "stretches In–S"}, {"frequency_cm-1": 287, "symmetry": "A′ (⊥ b)", "relative_intensity": 100, "raman_active": true, "kinetic_energy": "S 90%", "motion": "stretches In–S"}, {"frequency_cm-1": 298, "symmetry": "A′ (⊥ b)", "relative_intensity": 74, "raman_active": true, "kinetic_energy": "S 84%", "motion": "stretches In–S"}, {"frequency_cm-1": 328, "symmetry": "A′ (⊥ b)", "relative_intensity": 6, "raman_active": true, "kinetic_energy": "S 75%, In 24%", "motion": "stretches In–S"}, {"frequency_cm-1": 344, "symmetry": "A′ (⊥ b)", "relative_intensity": 85, "raman_active": true, "kinetic_energy": "S 83%, In 17%", "motion": "stretches In–S"}]}, "structure": {"cell": {"a": 13.635, "b": 4.058, "c": 7.06, "beta": 101.59}, "sites": [["In", "2a", 0, 0, 0], ["In", "2a", 0.2192, 0, 0.7627], ["In", "2a", 0.4801, 0, 0.4857], ["As", "2a", 0.4142, 0, 0.8036], ["S", "2a", 0.1797, 0, 0.0798], ["S", "2a", 0.6669, 0, 0.5459], ["S", "2a", 0.917, 0, 0.2902]], "relaxed_in": "r²SCAN+rVV10", "starting_structure": "a calculated one, made by putting other elements into a structure from the Materials Project or the Crystallography Open Database and relaxing it with the learned potential PET-OMat"}, "ground_state": {"method": "r²SCAN+rVV10", "program": "dft", "energy_above_hull_meV_per_atom": 73, "magnetic_order": "none"}, "notes_on_the_results": {"notes": ["The second strongest line, at 344 cm⁻¹, is 85% as strong as the strongest, so a small error could make them change places.", "The Born charges, as means over directions and each element's atoms, are 2.70 for In, −1.86 for As and −2.08 for S. A line's dipole needn't follow from the mean Born charges, since their principal values run from 1.92 to 3.40 for In and from −3.14 to −0.98 for S.", "The remaining notes are on the crystal's structure and ground state.", "At its size, the gap in r²SCAN+rVV10 is typically 20 to 40% too narrow, by our tests, and can be under half the real one."]}, "run_times": {"this_property": ["r²SCAN+rVV10 finite-difference Γ-point phonons with their ground state, 2 runs (7 atoms): 93 s (128 k-points) and 3.3 min (432 k-points) on 16 vCPUs (AMD EPYC).", "r²SCAN DFPT permittivity and Born charges with their ground state (7 atoms, 128 k-points, further k-points of its own for the field's response): 1.7 min on 16 vCPUs (AMD EPYC).", "Together these used 1.7 vCPU-hours."]}}